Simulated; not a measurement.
{"formula": "ZnAlMoO4", "space_group": "Cmcm", "property": "magnetic ground state among collinear orders", "method": {"name": "r²SCAN+U (U = 2.7 eV on Mo)", "program": "dft", "known_error": "On oxides and halides with a U in our tests, it told rightly whether a magnet has a net moment or is an antiferromagnet in 158 of 184, missed measured ordered moments by 0.3 μB on average, and gave an order to 10 of 11 that really have none. Its competing phases and elements may have used any of our builds. Put on one zero, their energies agreed within 0.13 meV per atom in nine of ten, but about one magnetic run in fifty ended in another state."}, "notes": ["The moments are spins alone, and a site's is that within a sphere whose radius is about 0.4 of its atom's shortest bond. That holds only a third to three quarters of a 4d or 5d ion's spin.", "The gap in r²SCAN+U may be too narrow, but a U on Mo or W can also open a gap in a crystal that is really a metal."], "caution": "Some of these results are doubtful; see the notes after them.", "structure": {"cell": {"a": 5.748, "b": 8.866, "c": 6.188}, "sites": [["Zn", "4c", 0, 0.3367, 0.25], ["Al", "4c", 0, 0.6504, 0.25], ["Mo", "4a", 0, 0, 0], ["O", "8f", 0, 0.2375, 0.5207], ["O", "8g", 0.235, 0.5151, 0.25]], "relaxed_in": "r²SCAN+U (U = 2.7 eV on Mo)", "starting_structure": "a calculated one from the Alexandria database"}, "values": {"magnetic_order": "antiferromagnetic", "kind_of_order_is_decided_in_this_method": true, "net_moment_μB_per_formula_unit": 0.0, "site_moments_μB": {"Mo": [1.75, -1.75]}, "list_of_orders": [{"order": "the ground state's order (spins opposed in all of the Mo–Mo pairs at 3.16 Å and half at 5.24 Å)", "energy_meV_per_magnetic_atom": -97}, {"order": "spins opposed in all of the Mo–Mo pairs at 3.16 Å and none at 5.24 Å", "energy_meV_per_magnetic_atom": -96}, {"order": "spins opposed in all of the Mo–Mo pairs at 3.16 Å and all at 5.24 Å", "energy_meV_per_magnetic_atom": -94}, {"order": "spins opposed in half of the Mo–Mo pairs at 3.16 Å and half at 5.24 Å", "energy_meV_per_magnetic_atom": -51}, {"order": "parallel spins", "energy_meV_per_magnetic_atom": 0}]}, "ground_state": {"method": "r²SCAN+U", "program": "dft", "energy_above_hull_meV_per_atom": 88}, "notes_on_the_results": {"notes": ["By their coarse meshes of k-points, the list's energies can be several meV off.", "Spins are opposed in all of the Mo–Mo pairs at 3.09 Å. The spins form alternating (112) layers, 2.6 Å apart.", "This is the lowest state found from ten collinear starts. The list's distances and energies, per Mo, are from rougher runs with fewer k-points, on the structure relaxed from parallel spins. With the two compared states relaxed and with the full k-points, this state lies 121 meV per Mo below parallel spins. The list leaves out further states, from −50 up.", "A run that starts from free atoms' orbitals, with high parallel spins, ends instead in a metal. That lies 8 meV per atom above the lowest state that a search of the orbitals finds, with both on a starting guess that a learned potential had relaxed and DFT hadn't.", "A U works against bonds between atoms of Mo or W, and favours moments in their place. In our tests the U stretched the Mo–Mo pairs of four halides 0.6 to 0.7 Å beyond their measured lengths, which r²SCAN alone missed by 0.2 to 0.3. It stretched two other crystals' by 0.2, and left several as they were. In this crystal, atoms of Mo or W have moments, and their polyhedra share edges or faces. Not all such neighbours really bond. But if these do, their moments, their couplings and the gap may be false, and a form with shorter bonds may be more stable. An oxide may also seem much more stable than it is: of 36 with such moments, the U lowered the energy above the hull in 28, and by over 100 meV per atom in 11."]}}